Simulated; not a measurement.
{"formula": "SrCoSn3", "space_group": "I4mm", "property": "Bader charges", "method": {"name": "r²SCAN, with Bader's analysis of the density", "program": "our DFT code", "known_error": "In our tests on over 100 crystals, our DFT code's and VASP's mean charges of an element differed by 0.01 e in the median, and by about 0.3 e at most, in perchlorates, where our DFT code's match a calculation with all the electrons."}, "notes": ["Sites are numbered by element in the order of the structure's list, and are given only where an element's atoms differ by 0.05 e or more.", "A Bader charge is not an oxidation state: in a salt it's usually smaller, and in an alloy it also counts how the atoms share the space.", "Our own script averages the atoms' charges, and gives any maximum of the density on a bond between two like atoms of a non-metal or metalloid to those atoms.", "Electrons between the atoms, as in an electride, count as an atom's unless the density has a maximum there.", "The values leave out spin–orbit coupling.", "The remaining notes are on the crystal's structure and ground state.", "r²SCAN puts the magnetic metals Cr, Fe and Co too low in energy beside many of their compounds, so one that has been made can seem unstable, most of all where that element is among its competing phases. r²SCAN puts grey tin, the reference for Sn, about 0.1 eV per atom too far below white tin, the metal (against the real difference in Mehl et al., arXiv:2010.07168). So a metal's formation energy can be about 0.1 eV too high for each Sn atom, as our fit to measured intermetallics also finds, with a wide scatter. That changes its energy above the hull only where elemental Sn is a competing phase."], "values": {"mean_charges_e": {"Sr": 1.36, "Co": -0.57, "Sn": -0.26}, "charges_of_unlike_sites_e": {"Sn1": -0.48, "Sn2": -0.15}, "mean_basin_volumes_Å3": {"Sr": 19.7, "Co": 17.4, "Sn": 28.0}}, "structure": {"cell": {"a": 4.713, "c": 10.904}, "sites": [["Sr", "2a", 0, 0, 0], ["Co", "2a", 0, 0, 0.3359], ["Sn", "2a", 0, 0, 0.5595], ["Sn", "4b", 0, 0.5, 0.2504]], "relaxed_in": "r²SCAN", "starting_structure": "a calculated one, made by putting other elements into a structure from the Materials Project or the Crystallography Open Database and relaxing it with the learned potential PET-OMat"}, "ground_state": {"method": "r²SCAN", "program": "our DFT code", "energy_above_hull_meV_per_atom": 63, "magnetic_order": "none"}, "run_times": {"this_property": ["Our DFT code, r²SCAN single point with Bader charges (5 atoms, 864 k-points): 25 s on 4 vCPUs (AMD EPYC)."]}}